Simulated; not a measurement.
{"formula": "FeF2", "space_group": "P4_2/mnm", "property": "relaxed structure and ground state", "method": {"name": "optB86b-vdW", "program": "VASP 6.6.1", "in_general": "The crystal is relaxed with density functional theory in VASP, a plane-wave PAW code, using optB86b-vdW, a nonlocal van der Waals functional, with spin. DFT starts from a learned potential's guess (PET-MAD or PET-OMat) where that lies near the starting structure, and from the starting structure too where the guess goes far. A few collinear magnetic orders are tried wherever a moment survives, and the relaxation keeps the starting symmetry unless such an order lowers it. All this is at 0 K, for perfectly ordered crystals, without zero-point energy, spin–orbit coupling or a Hubbard U. VASP gives the energies, forces and stresses, and our own optimiser moves the atoms and the cell, with the stress corrected for the finite cutoff.", "caveats": ["This functional's exchange is a GGA's, which makes a magnetic insulator's gap far too narrow, or closes it. In our test rev-vdW-DF2 gave NiCl₂ 1.0 eV, where HSE06 gave 4.2."]}, "notes": ["This functional's exchange is a GGA's, which makes a magnetic insulator's gap far too narrow, or closes it. In our test rev-vdW-DF2 gave NiCl₂ 1.0 eV, where HSE06 gave 4.2."], "values": {"volume_Å3_per_atom": 12.11, "density_g_per_cm3": 4.29, "band_gap_eV": 0.36, "least_direct_gap_eV": 0.36, "magnetic_order": "antiferromagnetic", "net_spin_moment_μB_per_formula_unit": 0.0, "largest_atomic_spin_moment_μB": 3.3}, "structure": {"cell": {"a": 4.663, "c": 3.342}, "sites": [["Fe", "2a", 0, 0, 0], ["F", "4f", 0.3003, 0.3003, 0]], "relaxed_in": "optB86b-vdW", "starting_structure": "a measured one from the Crystallography Open Database", "before_relaxation": {"space_group": "P4_2/mnm", "cell": {"a": 4.695, "c": 3.31}, "sites": [["Fe", "2a", 0, 0, 0], ["F", "4f", 0.301, 0.301, 0]]}}, "measured": ["Measured at an unlisted temperature: a = 4.695 Å and c = 3.310 Å (Baur and Khan, Acta Crystallographica B, 1971; COD 9007536). The relaxed volume is 0.4% smaller. In the measured cell, the relaxed fractional coordinates put every atom within 0.01 Å of its measured place."], "notes_on_the_results": {"notes": ["Relaxed FeF₂: space group P4_2/mnm, 6 atoms in the primitive cell, 12.11 Å³ per atom, 4.29 g/cm³", "Neighbours: Fe has 6 F (2 at 1.98 and 4 at 2.13 Å) [FeF₆ octahedron, angles 77 to 103°]. F has 3 Fe (1 at 1.98 and 2 at 2.13 Å). The shortest Fe–Fe distance is 3.34 Å.", "Elemental Fe couldn't be calculated in optB86b-vdW, so there is no formation energy.", "Magnetism: antiferromagnetic, with no net moment. Spins are parallel out to 3.34 Å, and opposed in all of the Fe–Fe pairs at 3.70 Å and in none at 4.66 Å. The spins form alternating (100) layers, 2.3 Å apart. The moments within atomic spheres, whose radii are about 0.4 of each atom's shortest bond and so grow with it, are Fe ±3.30 μB.", "This is the lowest state found from nine collinear starts. On the structure relaxed from parallel spins, rougher runs with fewer k-points give the states these energies in meV per Fe, by the share of Fe–Fe pairs that are opposed: this order (none at 3.37 Å, all at 3.70 Å and none at 4.66 Å), −50; none at 3.37 Å, half at 3.70 Å and all at 4.66 Å, −29; none at 3.37 Å, half at 3.70 Å and half at 4.66 Å, −26; all at 3.37 Å, half at 3.70 Å and half at 4.66 Å, −21; parallel, 0. With each relaxed and with the full k-points, this state lies 52 meV per Fe below parallel spins. The list leaves out further states, from −21 up.", "Band gap (optB86b-vdW): 0.36 eV, direct, at A. The valence bands are as high at a point near k = (0.5, 0.5, 0.36), to within 0.01 eV. Here k is in the reciprocal axes of the conventional cell."]}, "run_times": {"this_calculation": ["VASP, optB86b-vdW single point, 13 runs: from 24 s (6 atoms, 175 k-points, spin-polarised, light settings) to 2.6 min (12 atoms, 64 k-points, spin-polarised, light settings) on 16 vCPUs, summing to 13 min.", "VASP, optB86b-vdW single point (24 atoms, 32 k-points, spin-polarised, light settings): 6.5 min on 32 vCPUs (AMD EPYC).", "The learned potential PET-OMat, finite-difference Hessian to precondition DFT's relaxation, 2 runs (6 atoms): 7 to 10 s each on 4 vCPUs (AMD EPYC).", "VASP, optB86b-vdW relaxation, 2 runs (6 atoms, 175 k-points, spin-polarised): 2.0 min (3 steps) and 3.0 min (4 steps) on 16 vCPUs (AMD EPYC).", "VASP, optB86b-vdW single point with band energies (6 atoms, 300 k-points, bands at 317 k-points, spin-polarised): 2.7 min on 16 vCPUs (Intel Xeon).", "Together these used 8.9 vCPU-hours."]}}